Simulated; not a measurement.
{"formula": "CdP2", "space_group": "P4_32_12", "property": "the electronic and static permittivities, Born charges and optical vibrations at Γ", "method": {"name": "the dielectric response, starting from the crystal as relaxed in PBE0", "program": "our DFT code", "run_in": "PBE0", "by_quantity": ["birefringence: PBE0, of the electrons alone, at long wavelengths; in size", "refractive index: PBE0, of the electrons alone, at long wavelengths"], "in_general": "Perturbation theory gives the electronic permittivity and, except in most magnets, the Born charges. Where it can't take the ground state's functional, another stands in. Harmonic vibrations give the ions' part. Against measurements, r²SCAN's electronic permittivity was typically 5% off (HSE06's 2%), at worst 31% high or 66% low, and the top frequency 3%. Across 120 crystals, r²SCAN's static permittivity was typically 4% off below 20, and 21% above. Our DFT code gives the electrons' response and force constants. A repeat uses VASP. Our own scripts take slopes where runs give only forces or Berry phases, impose symmetry and sum rules, find the modes, and apply Gonze and Lee's formulas.", "caveats": ["Our DFT code calculated the response to a field and the vibrations at Γ by perturbation theory in PBE0, for the relaxed crystal. The force constants come from a coarser k-mesh than usual, and are corrected by the change that r²SCAN shows between the two. The field's k-mesh was a little too coarse. So the response is corrected by two thirds of the change that r²SCAN shows from that mesh to a converged one, since HSE06's electronic permittivity changed by about that share in our tests."]}, "structure": {"cell": {"a": 5.318, "c": 19.842}, "sites": [["Cd", "8b", 0.1296, 0.3463, 0.2014], ["P", "8b", 0.0178, 0.0242, 0.6258], ["P", "8b", 0.1917, 0.7116, 0.4345]], "relaxed_in": "PBE0", "starting_structure": "a calculated one from the Materials Project"}, "values": {"electronic_permittivity": 7.97, "static_permittivity": 9.7, "refractive_index": 2.823, "birefringence": 0.092, "lowest_optical_vibration_at_Γ_in_cm⁻¹": 42, "highest_vibration_at_Γ_without_the_longitudinal_shift_in_cm⁻¹": 483, "highest_vibration_at_Γ_with_the_longitudinal_shift_in_cm⁻¹": 484}, "notes_on_the_results": {"notes": ["Our DFT code calculated the response to a field and the vibrations at Γ by perturbation theory in PBE0, for the relaxed crystal. The force constants come from a coarser k-mesh than usual, and are corrected by the change that r²SCAN shows between the two. The field's k-mesh was a little too coarse. So the response is corrected by two thirds of the change that r²SCAN shows from that mesh to a converged one, since HSE06's electronic permittivity changed by about that share in our tests. Uncorrected, its mean is 7.79.", "Electronic permittivity ε∞, with the ions held: 8.14 in the plane of a and b and 7.63 along c, with a mean of 7.97. Well below the gap and above the vibrations, the mean gives a refractive index of 2.823, and the birefringence is 0.092, with the lower index for a field along c.", "Born charges in e, as means over directions: Cd +1.84 (principal values +1.44, +1.84 and +2.23), P1 −0.98 (principal values −1.38, −1.24 and −0.33), P2 −0.85 (principal values −1.40, −1.05 and −0.12).", "Static permittivity, with the ions free and the cell held: 9.82 in the plane of a and b and 9.41 along c, with a mean of 9.68. Of the 1.71 that the ions add to the mean, 0.57 comes from the vibration at 184 cm⁻¹ (kinetic energy 64% P and 36% Cd), 0.44 from that at 205 cm⁻¹ (64% P and 36% Cd) and 0.18 from that at 123 cm⁻¹ (81% P and 19% Cd). The polar vibrations' mean frequency, weighted by what each adds and taken over inverse squares, is 179 cm⁻¹. That leaves out those under 85 cm⁻¹, which together add only 0.06.", "Optical vibrations at Γ, without the longitudinal shift, run from 42 to 483 cm⁻¹, and number 69. The lowest one's kinetic energy is 70% Cd and 30% P, and the highest one's 100% P. With the field that a long polar wave brings, the highest frequency in any direction is 484 cm⁻¹."]}, "run_times": {"this_calculation": ["Our DFT code, PBE0 DFPT Γ-point phonons with their ground state (24 atoms, 16 k-points): 77 min on 32 vCPUs (Intel Xeon).", "Our DFT code, r²SCAN DFPT Γ-point phonons with their ground state, 2 runs (24 atoms): 3.5 min (16 k-points) and 6.5 min (32 k-points) on 16 vCPUs (AMD EPYC).", "Our DFT code, PBE0 single point (24 atoms, 16 k-points): 2.6 min on 16 vCPUs (AMD EPYC).", "Our DFT code, PBE0 DFPT permittivity and Born charges with their ground state (24 atoms, 16 k-points): 11 min on 32 vCPUs (Intel Xeon).", "Our DFT code, r²SCAN DFPT permittivity and Born charges with their ground state, 2 runs (24 atoms): 1.9 min (16 k-points) and 3.9 min (32 k-points, 400-point k-mesh for the field's response in a reduced basis) on 16 vCPUs.", "Together these used 52 vCPU-hours."]}}